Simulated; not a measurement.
{"formula": "FeP4", "space_group": "C2/c", "property": "Bader charges", "method": {"name": "r²SCAN, with Bader's analysis of the density", "program": "our DFT code", "known_error": "In our tests on over 100 crystals, our DFT code's and VASP's mean charges of an element differed by 0.01 e in the median, and by about 0.3 e at most, in perchlorates, where our DFT code's match a calculation with all the electrons."}, "notes": ["Sites are numbered by element in the order of the structure's list, and are given only where an element's atoms differ by 0.05 e or more.", "A Bader charge is not an oxidation state: in a salt it's usually smaller, and in an alloy it also counts how the atoms share the space.", "Our own script averages the atoms' charges, and gives any maximum of the density on a bond between two like atoms of a non-metal or metalloid to those atoms.", "The remaining notes are on the crystal's structure and ground state.", "The gap in r²SCAN is typically 20 to 30% too narrow, by our tests."], "structure": {"cell": {"a": 5.044, "b": 10.38, "c": 11.067, "beta": 91.23}, "sites": [["Fe", "4c", 0.25, 0.25, 0], ["Fe", "4e", 0, 0.576, 0.25], ["P", "8f", 0.0395, 0.407, 0.5498], ["P", "8f", 0.0605, 0.1032, 0.5241], ["P", "8f", 0.2009, 0.0721, 0.7161], ["P", "8f", 0.201, 0.2326, 0.2075]], "relaxed_in": "r²SCAN", "starting_structure": "a measured one from the Crystallography Open Database"}, "values": {"mean_charges_e": {"Fe": 0.37, "P": -0.09}, "charges_of_unlike_sites_e": {"P1": -0.12, "P2": -0.08, "P3": -0.05, "P4": -0.13}, "mean_basin_volumes_Å3": {"Fe": 10.1, "P": 15.6}}, "ground_state": {"method": "r²SCAN", "program": "our DFT code", "energy_above_hull_meV_per_atom": 0, "magnetic_order": "none"}, "run_times": {"this_property": ["Our DFT code, r²SCAN single point with Bader charges (20 atoms, 128 k-points): 18 s on 16 vCPUs (AMD EPYC)."]}}